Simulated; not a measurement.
{"formula": "CaCoSi4O10", "space_group": "Ccce", "property": "electric field gradients and quadrupole couplings", "method": {"name": "r²SCAN+U (U = 2.3 eV on Co)", "program": "dft", "known_error": "In our tests on 74 crystals, none a known magnet or with a U, 83 quadrupole couplings lay typically 10% from the measured ones, but small ones can be far off, and in four salts with nearly degenerate d orbitals Fe's Mössbauer splittings were mostly 1.6 to 3 times too large."}, "notes": ["The gradients are for atoms at rest. Vzz is the tensor's principal value of largest size. A coupling is the size of eQVzz/h, for the isotope's tabulated quadrupole moment Q (Stone, IAEA, INDC(NDS)-0833, 2021). A site's number counts its element's sites in the structure's order.", "The gradients are those of the magnetic state, whose order, uneven filling of the orbitals or slight distortion can give a site a gradient or an asymmetry that the structure's symmetry forbids. Where it makes a site's atoms differ, the largest is given. An NQR line leaves out the hyperfine field of that order, which would split it.", "The remaining notes are on the crystal's structure and ground state.", "In our tests on oxides, the gap in r²SCAN with a U missed measured ones by 0.5 eV on average, and was about as often too wide as too narrow.", "r²SCAN+U can choose the wrong magnetic order, or give one to a crystal that really has none.", "With a U, an order of the d orbitals can distort a crystal far more than it really does."], "caution": "Some of these results are doubtful; see the notes after them.", "values": {"sites": {"Ca": {"Vzz_1e21_V_per_m2": 0.74, "asymmetry": 0.22, "isotope": "43Ca", "quadrupole_coupling_size_MHz": 0.729, "highest_NQR_line_MHz": 0.155}, "Co": {"Vzz_1e21_V_per_m2": 4.27, "asymmetry": 0.86, "Vzz_axis": "along c", "isotope": "59Co", "quadrupole_coupling_size_MHz": 43.4, "highest_NQR_line_MHz": 8.55}, "Si1": {"Vzz_1e21_V_per_m2": -3.08, "asymmetry": 0.3}, "Si2": {"Vzz_1e21_V_per_m2": -3.09, "asymmetry": 0.3}, "O1": {"Vzz_1e21_V_per_m2": 9.73, "asymmetry": 0.09, "isotope": "17O", "quadrupole_coupling_size_MHz": 6.03, "highest_NQR_line_MHz": 1.8}, "O2": {"Vzz_1e21_V_per_m2": 9.7, "asymmetry": 0.1, "isotope": "17O", "quadrupole_coupling_size_MHz": 6.0, "highest_NQR_line_MHz": 1.8}, "O3": {"Vzz_1e21_V_per_m2": 5.13, "asymmetry": 0.71, "isotope": "17O", "quadrupole_coupling_size_MHz": 3.18, "highest_NQR_line_MHz": 0.882}, "O4": {"Vzz_1e21_V_per_m2": 8.67, "asymmetry": 0.33, "isotope": "17O", "quadrupole_coupling_size_MHz": 5.37, "highest_NQR_line_MHz": 1.58}, "O5": {"Vzz_1e21_V_per_m2": 8.72, "asymmetry": 0.32, "isotope": "17O", "quadrupole_coupling_size_MHz": 5.4, "highest_NQR_line_MHz": 1.59}, "O6": {"Vzz_1e21_V_per_m2": 5.23, "asymmetry": 0.74, "isotope": "17O", "quadrupole_coupling_size_MHz": 3.24, "highest_NQR_line_MHz": 0.894}}}, "structure": {"origin_choice": 2, "cell": {"a": 10.416, "b": 10.444, "c": 15.131}, "sites": [["Ca", "8g", 0, 0.25, 0.0003], ["Co", "8h", 0.25, 0, 0.079], ["Si", "16i", 0.0396, 0.0371, 0.3529], ["Si", "16i", 0.2122, 0.2104, 0.8529], ["O", "8e", 0.294, 0.25, 0.25], ["O", "8f", 0, 0.0399, 0.25], ["O", "16i", 0.0744, 0.0728, 0.0818], ["O", "16i", 0.1024, 0.1024, 0.8742], ["O", "16i", 0.1475, 0.1474, 0.3725], ["O", "16i", 0.1783, 0.1762, 0.5809]], "relaxed_in": "r²SCAN+U (U = 2.3 eV on Co)", "starting_structure": "a calculated one from the Materials Project"}, "ground_state": {"method": "r²SCAN+U", "program": "dft", "energy_above_hull_meV_per_atom": 33, "magnetic_order": "ferromagnetic", "kind_of_order_is_decided_in_this_method": false}, "notes_on_the_results": {"notes": ["By Löwdin's projections, Co's d orbitals hold 7.19 electrons, and dxy + dx²−y² − (dxz + dyz)/2 − dz² is −0.46, with z along the axis of Vzz. These counts move charge from anions to cations, so they compare only between sites with like neighbours, and to about 0.03 electron. A positive imbalance makes Vzz more positive, but uneven p orbitals, which aren't counted, often outweigh it.", "Where the asymmetry is near 1, Vzz's sign and axis say little.", "The remaining notes are on the crystal's structure and ground state.", "The crystal's structure is within 0.1 Å of space group P4/ncc.", "The crystal's relaxation began in space group P4/ncc with 64 atoms in the primitive cell, and didn't keep that symmetry.", "The magnetic order is undecided, since the lowest states are too close to rank with confidence.", "The gap depends on the order: in r²SCAN+U and on the same k-points, another state, with opposed spins and no net moment, has a gap that is 0.09 eV wider.", "The electrons with a U may settle in several states, and this is the lowest that a search found in this cell."]}, "run_times": {"this_property": ["r²SCAN+U single point with electric field gradients (64 atoms, 48 k-points, spin-polarised): 65 s on 16 vCPUs (AMD EPYC).", "r²SCAN+U single point (64 atoms, 48 k-points, spin-polarised): 2.2 min on 16 vCPUs (Intel Xeon).", "Together these used 53 vCPU-minutes."]}}